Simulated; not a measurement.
{"formula": "TaNb3Mn8", "space_group": "P1", "property": "magnetic ground state among collinear orders", "method": {"name": "r²SCAN", "program": "dft", "known_error": "On metals of V to Ni other than oxides and halides in our tests, it told rightly whether a magnet has a net moment or is an antiferromagnet in 82 of 96, made strong magnets' net moments 14% too large on average, and gave moments to 13 of 22 that have no magnetic order. Its competing phases and elements may have used any of our builds. Put on one zero, their energies agreed within 0.13 meV per atom in nine of ten, but about one magnetic run in fifty ended in another state."}, "notes": ["The moments are spins alone, and a site's is that within a sphere whose radius is about 0.4 of its atom's shortest bond.", "A label such as Nb1 counts that element's sites, in the structure's order.", "The values with spin–orbit coupling rest on a further run, with no atom moved and the spins started along c. All the others leave it out.", "The polarisation is averaged over about 0.1 eV.", "Moments that are too large can reverse the polarisation's sign, as they do in iron.", "In our tests r²SCAN made most magnetic metals' net moments too large, a few by over half. A weak moment can be several times too large, and even a large one may not be real."], "caution": "Some of these results are doubtful; see the notes after them.", "structure": {"cell": {"a": 5.002, "b": 5.005, "c": 8.041, "alpha": 89.98, "beta": 89.96, "gamma": 60.05}, "sites": [["Ta", "1a", 0, 0, 0], ["Nb", "1a", 0.0006, 0.0004, 0.6308], ["Nb", "1a", 0.6673, 0.6672, 0.5003], ["Nb", "1a", 0.6675, 0.6668, 0.1298], ["Mn", "1a", 0.1453, 0.1396, 0.3149], ["Mn", "1a", 0.1504, 0.6574, 0.3147], ["Mn", "1a", 0.3312, 0.3339, 0.065], ["Mn", "1a", 0.3335, 0.3339, 0.5651], ["Mn", "1a", 0.4743, 0.0099, 0.8159], ["Mn", "1a", 0.48, 0.5128, 0.8165], ["Mn", "1a", 0.6592, 0.1544, 0.314], ["Mn", "1a", 0.952, 0.5271, 0.8158]], "relaxed_in": "r²SCAN", "starting_structure": "a calculated one from the Open Quantum Materials Database"}, "values": {"magnetic_order": "ferrimagnetic", "kind_of_order_is_decided_in_this_method": false, "net_moment_μB_per_formula_unit": 0.49, "magnetisation_T": 0.033, "site_moments_μB": {"Nb1": -0.06, "Nb2": -0.05, "Nb3": -0.04, "Mn4": 3.0, "Mn3": 2.92, "Mn8": 2.98, "Mn6": -2.77, "Mn5": -2.76, "Mn7": -2.79, "Mn1": 2.99, "Mn2": -2.79}, "spin_polarisation_at_fermi_level_percent": 24, "with_spin_orbit": {"sizes_of_spin_moments_μB": {"Mn": {"from": 2.75, "to": 3.0}}, "net_spin_moment_μB_per_formula_unit": 0.56}, "without_it_on_the_same_k_points": {"sizes_of_spin_moments_μB": {"Mn": {"from": 2.76, "to": 3.0}}, "net_spin_moment_μB_per_formula_unit": 0.55}, "list_of_orders": [{"order": "spins opposed in 2/3 of the Mn–Mn pairs at 2.45 Å, none at 2.54 Å and none at 4.19 Å", "energy_meV_per_magnetic_atom": 0}, {"order": "spins opposed in 2/3 of the Mn–Mn pairs at 2.45 Å, 1/3 at 2.54 Å and 1/3 at 4.19 Å", "energy_meV_per_magnetic_atom": 2.8}, {"order": "the ground state's order (spins opposed in 2/3 of the Mn–Mn pairs at 2.45 Å, 2/3 at 2.54 Å and 1/3 at 4.19 Å)", "energy_meV_per_magnetic_atom": 6.4}, {"order": "spins opposed in half of the Mn–Mn pairs at 2.45 Å, none at 2.54 Å and none at 4.19 Å", "energy_meV_per_magnetic_atom": 8.5}]}, "ground_state": {"method": "r²SCAN", "program": "dft", "energy_above_hull_meV_per_atom": 28}, "notes_on_the_results": {"notes": ["By their coarse meshes of k-points, the list's energies can be several meV off.", "The crystal's relaxation began in space group P3m1 with 12 atoms in the primitive cell, and didn't keep that symmetry.", "The magnetic order is undecided, since the runs disagree on how the lowest states rank. One of them has a net moment of 4.3 μB per formula unit, and the values are for another. Spins are opposed in all of the Mn1–Mn7 pairs at 2.40 Å and in all of the Mn6–Mn8 pairs at 2.40 Å.", "This is the lowest state found from 57 collinear starts. The list's distances and energies, per Mn, are from rougher runs with fewer k-points, on the structure relaxed from parallel spins. With the two compared states relaxed and with the full k-points, this state lies 44 meV per Mn below the state that parallel spins led to. The order that is lowest in the list ends 44 meV per Mn above this one. Some spins of a parallel start turned over by themselves, so there is no relaxed parallel state to compare with. The list leaves out further states, from +10.0 up.", "This order ends lower than in the list, after a relaxation that strains the crystal by up to 2.0% and shifts atoms by up to 0.14 Å."]}}